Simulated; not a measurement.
{"film": "amorphous Ga–Zn oxide (Ga:Zn = 5:1)", "defect": "one H in an oxygen vacancy", "method": "Plane-wave PAW DFT in VASP 6.6.1, with the potentials In_d, Ga_d_GW, Zn, O and H, at 450 eV, in a periodic amorphous cell of about 72 metal atoms, made self-consistent at the one k-point (¼, ¼, ¼). Each run begins with a rough one in PBEsol, which in a charged cell gives a BRMIX warning, as it starts from neutral atoms. Every run is a single point at a structure that r²SCAN relaxed in our DFT code, in a cell that a learned potential had quenched. A defect's structure is a minimum from a search about one site. It needn't be the lowest there, nor its charge the stable one. The cell has one defect for about 100 O, and a uniform background cancels any charge. Its O are matched to the perfect film's by the least movement, which also names any vacant site, and a distance from the defect is from the nearest of that site and its H. r²SCAN and LAK are meta-GGAs, and HSE06 is a screened hybrid. A quadrupole coupling, as NMR sees it, is C_Q = eQV_zz/h, where V_zz is the largest principal value in size of the electric field gradient at the nucleus, with the atoms at rest and no spin. η is that tensor's asymmetry, from 0 to 1, and near 1 the sign of C_Q means little. Q is 2.85783 for ²H, −25.58 for ¹⁷O, 772 for ¹¹⁵In, 107 for ⁷¹Ga and 122 for ⁶⁷Zn, in mb (Pyykkö, Mol. Phys. 116, 1328, 2018), the last good to 8%. The cores are frozen, so their polarisation is left out. The atoms described are any H, any hydroxyl's O, the nearest metal to any H on metal and, where electrons are trapped, the nearby metal or pair of metals whose spheres gain most s electrons in r²SCAN. Beside an H, those must also match the metals that hold the electrons in our DFT code. If that leaves no O or no metal, the most changed one is added, which is that within 4 Å whose 1s level the defect moves most, up or down. In, Ga and Zn count as bonded to O within 2.65, 2.35 and 2.5 Å, and to H within 2.45, 2.2 and 2.25, and H to O within 1.3.", "film's_making": "The film is modelled by 8 cubic, periodic and stoichiometric cells of 174 atoms, with no surface and no hydrogen of their own. A learned potential cooled each from a melt, at 10 K/ps from 1,900 to 700 K, at no pressure. r²SCAN relaxed the cells to zero pressure, though a cube keeps a shear stress of about 1 GPa, and aged them: it put a vacancy (neutral, and +2) or a proton at each O, or a hydride beside each metal atom, relaxed, undid that and relaxed again, and kept any form that was over 0.04 eV lower with no O–O or metal–metal bond. A wider search can still find lower ones. A sputtered or ALD film isn't made so, and its structure may differ.", "known_errors": "Against PySCF's r²SCAN with all electrons in 11 small molecules, the gradients at In, Ga and Zn were on average 10 to 12% too small with the usual potentials, and 2 to 4% with semicore ones, which free the next s and p shells. With either they were about 4% too small at O, and 3% too large at H. In four cells of amorphous InGaZnO₄, semicore potentials raised In's by 10%, Ga's by 9% and Zn's by 4%. No value here is corrected for that. In five defects' cells with the usual potentials, a cutoff of 600 eV or four k-points moved an element's in r²SCAN by under 1% on average. No larger cell was tried, and no second code has repeated a film.", "lab_check": "Against seven measured couplings of Zn, Ga and O in crystalline oxides and hydroxides, r²SCAN's median miss was 20%, which misses our bar of 15%, LAK's 20% and HSE06's 18%. r²SCAN's were 20 to 26% too small at three Ga, 43% at the one Zn, and up to 17% too large at three O. With semicore potentials, which we tried afterwards, its median miss was 18%. We found none at In or H, or in a film.", "series": "Quadrupole couplings: single H atoms in oxygen vacancies in amorphous Ga–Zn oxide (Ga:Zn = 5:1)", "cell": {"name": "cell 2, site 161", "atoms_with_no_defect": "Ga60 Zn12 O102", "side_Å": 12.89, "film's_density_g/cm³": 5.2}, "charge": "−1", "hydrogen_is": "H on metal", "metals_about_the_vacant_site_in_the_perfect_film": "Ga3", "atoms_within_4_Å_of_the_defect_or_described_below,_by_their_numbers_in_this_cell,_xyz_in_Å": "the vacant site: -0.29 0.23 -0.62; H 173: 0.00 0.00 0.00; Ga 55: -0.37 -0.07 1.50; Ga 54: 0.92 0.00 -1.61; Ga 16: -1.46 0.14 -2.05; O 149: 0.51 -2.00 1.26; O 129: -2.62 -0.65 -0.67; O 165: 2.16 1.15 -0.74; O 153: -1.10 1.71 1.66; O 97: 1.58 -1.77 -1.39; O 114: 0.99 0.70 2.55; O 164: -1.97 -1.04 1.97; Ga 34: 0.57 -3.06 -0.33; O 91: 0.59 3.02 -2.05; Ga 1: -2.23 -2.32 0.59; O 73: -2.68 1.51 -2.60; O 96: 1.68 0.49 -3.35; O 148: -1.23 -3.10 -0.86; Ga 30: 1.85 2.98 -0.56; Ga 33: 0.38 2.52 2.53; O 99: -2.05 -0.73 -3.60; O 128: 3.34 -0.71 1.32; Ga 49: -3.98 0.42 0.13; Ga 46: 3.75 0.60 0.08; Ga 26: 1.01 2.16 -3.71; Ga 4: 2.62 -0.08 2.85; O 94: 1.31 3.48 1.16", "about_this_form": ["The perfect film here is a lower form of the cell, to which the search for this defect led.", "Its H is bonded as at charge +1, and metals nearby trap the two further electrons. Except in Ga-rich films with no In, such forms nearly always lie over their site's form at +1 in HSE06, even with the Fermi level at the conduction edge."], "nuclei": [{"nucleus": "²H of atom 173", "is": "an H on metal", "neighbours_(and_how_many_O_each_metal_has)": "Ga at 1.55 Å (4 O), Ga at 1.86 Å (3 O); nearest O at 2.42 and 2.55 Å", "C_Q_MHz": {"r²SCAN": 0.106, "LAK": 0.11, "HSE06": 0.109}, "η": {"r²SCAN": 0.02, "LAK": 0.02, "HSE06": 0.03}}, {"nucleus": "¹⁷O of atom 73", "is": "the most changed O within 4 Å", "neighbours_(and_how_many_O_each_metal_has)": "Ga at 1.84 Å (4 O), Ga at 1.91 Å (3 O), Ga at 1.96 Å (5 O)", "from_the_defect_Å": 3.35, "in_the_perfect_film": "Ga at 1.89 Å (4 O), Ga at 1.89 Å (4 O), Ga at 1.90 Å (4 O)", "moved_from_there_Å": 0.14, "in_the_perfect_film_in_r²SCAN": {"C_Q_MHz": 5.35, "η": 0.38}, "C_Q_MHz": {"r²SCAN": 5.14, "LAK": 4.83, "HSE06": 5.28}, "η": {"r²SCAN": 0.32, "LAK": 0.32, "HSE06": 0.35}}, {"nucleus": "⁷¹Ga of atom 55", "is": "the nearest metal to an H on metal", "neighbours": "O at 1.88, 1.93, 1.93 and 2.14 Å; H at 1.55 Å; nearest metal Ga at 2.88 Å", "from_the_defect_Å": 1.55, "in_the_perfect_film": "O at 1.89, 1.91, 1.95, 2.00 and 2.01 Å; nearest metal Ga at 2.90 Å", "moved_from_there_Å": 0.21, "in_the_perfect_film_in_r²SCAN": {"C_Q_MHz": -13.7, "η": 0.55}, "C_Q_MHz": {"r²SCAN": -13.6, "LAK": -13.6, "HSE06": -13.8}, "η": {"r²SCAN": 0.7, "LAK": 0.71, "HSE06": 0.72}}, {"nucleus": "⁷¹Ga of atom 16", "is": "a metal with a share of the trapped electrons", "neighbours": "O at 1.87, 1.91 and 1.97 Å; nearest metal Ga at 2.43 Å", "from_the_defect_Å": 1.85, "in_the_perfect_film": "O at 1.81, 1.84, 1.87 and 1.89 Å; nearest metal Ga at 2.92 Å", "moved_from_there_Å": 0.36, "s_electrons_gained_in_r²SCAN": 0.14, "in_the_perfect_film_in_r²SCAN": {"C_Q_MHz": 19.4, "η": 0.9}, "C_Q_MHz": {"r²SCAN": -30.6, "LAK": -32.0, "HSE06": -31.9}, "η": {"r²SCAN": 0.4, "LAK": 0.37, "HSE06": 0.38}}, {"nucleus": "⁷¹Ga of atom 54", "is": "a metal with a share of the trapped electrons", "neighbours": "O at 1.90, 1.90 and 1.96 Å; H at 1.86 Å; nearest metal Ga at 2.43 Å", "from_the_defect_Å": 1.58, "in_the_perfect_film": "O at 1.85, 1.86, 1.87 and 1.87 Å; nearest metal Ga at 2.92 Å", "moved_from_there_Å": 0.33, "s_electrons_gained_in_r²SCAN": 0.08, "in_the_perfect_film_in_r²SCAN": {"C_Q_MHz": 15.5, "η": 0.57}, "C_Q_MHz": {"r²SCAN": -20.1, "LAK": -21.4, "HSE06": -21.2}, "η": {"r²SCAN": 0.15, "LAK": 0.13, "HSE06": 0.12}}], "other_atoms_within_4_Å": {"columns": "the atom (and its neighbours), its distance from the defect in Å, C_Q in MHz in the perfect film in r²SCAN, the same here in r²SCAN, LAK and HSE06, and η here in r²SCAN", "rows": ["O 149 (Ga3) 2.41 4.97 4.19 3.95 4.32 0.63", "O 129 (Ga3Zn) 2.49 3.70 3.32 3.18 3.42 0.64", "O 165 (Ga3) 2.55 5.72 6.21 5.78 6.43 0.10", "O 153 (Ga2Zn) 2.63 4.78 4.31 3.90 4.57 0.16", "O 97 (Ga3, was Ga3Zn) 2.75 -2.30 3.32 3.08 3.53 0.59", "O 114 (Ga3) 2.83 5.14 5.16 4.79 5.36 0.17", "O 164 (Ga3) 2.98 5.99 6.08 5.84 6.16 0.26", "Ga 34 (5 O) 3.13 6.7 8.7 8.8 9.0 0.58", "O 91 (Ga3) 3.26 5.91 5.81 5.46 5.99 0.28", "Ga 1 (5 O) 3.27 -12.3 -12.1 -12.2 12.5 0.97", "O 96 (Ga3) 3.38 6.45 5.76 5.37 5.96 0.41", "O 148 (Ga3) 3.44 6.20 5.95 5.59 6.14 0.34", "Ga 30 (4 O) 3.49 19.5 21.1 21.3 21.7 0.20", "Ga 33 (5 O) 3.58 -13.0 -13.6 -13.6 -14.4 0.75", "O 99 (Ga3, was Ga2) 3.59 -5.29 5.18 4.87 5.31 0.65", "O 128 (Ga2Zn) 3.66 4.84 5.22 4.80 5.41 0.43", "Ga 49 (4 O) 3.76 23.0 21.4 21.4 22.2 0.64", "Ga 46 (4 O) 3.80 -20.5 -19.4 -19.5 -20.4 0.31", "Ga 26 (4 O) 3.87 12.9 13.3 13.2 13.6 0.38", "Ga 4 (4 O) 3.87 7.5 8.0 8.0 8.4 0.77", "O 94 (Ga2Zn) 3.90 5.47 5.51 5.16 5.68 0.95"]}, "run_times": ["r²SCAN ground state, with core levels and field gradients, in VASP, 2 runs (174 atoms): 494 to 506 s each on 16 vCPUs (AMD EPYC, Intel Xeon).", "LAK ground state, with core levels and field gradients, in VASP (174 atoms): 423 s on 16 vCPUs (Intel Xeon).", "HSE06 ground state, with core levels and field gradients, in VASP (174 atoms): 5,069 s on 16 vCPUs (AMD EPYC)."]}